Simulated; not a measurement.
{"formula": "Fe6Ge2C", "space_group": "P4/mmm", "property": "orbital make-up of the electronic states", "method": {"name": "r²SCAN, with Löwdin's projections of the states", "program": "our DFT code", "known_error": "In our tests on 61 crystals, our DFT code and VASP agreed within 0.05 eV on a centre and 1 point on a share nine times in ten, but another choice of orbitals often changes a share by 10 to 60% of itself, and typically moves a centre by 0.1 eV, or by 0.3 for an early metal's d and 0.7 for a metal's p."}, "notes": ["Our DFT code projects the states on free atoms' orbitals, made orthogonal by Löwdin's method, and our own script averages over energy, so counts and shares are approximate.", "A shell's centre is the mean energy of the middle 80% of its filled states, over all its element's atoms, and its marks are the means around their 10% and 90% points. Its count includes its share of the bonds, so a formally empty shell has one too.", "Energies are from the Fermi level, and states are counted down to −12 eV, or −17 for Ge 4s, Ge 4p and C 2p. A shell may have gaps between its marks, so its centre is a mean and needn't be a level. Weight in a distant band can pull a mark far out, and the centre too.", "Densities of states are of both spins, and are converged to about 5%, except beside narrow peaks and in dips. Those at the Fermi level are averaged over about 0.1 eV, so beside a steep edge they take in its tail.", "The rest of the states lies in shells that aren't named, such as most elements' outer s, or in no orbital, as between the atoms. Most metals' empty p shells aren't projected on, so their neighbours' counts and shares take in part of that weight.", "The remaining notes are on the crystal's structure and ground state.", "r²SCAN puts the magnetic metals Cr, Fe and Co too low in energy beside many of their compounds, so one that has been made can seem unstable, most of all where that element is among its competing phases.", "r²SCAN can give a metal moments that are too large, or that the real one lacks, and can choose the wrong order."], "caution": "The crystal's structure or ground state is in some doubt; see the notes after the results.", "structure": {"cell": {"a": 3.856, "c": 7.067}, "sites": [["Fe", "2e", 0, 0.5, 0.5], ["Fe", "2f", 0, 0.5, 0], ["Fe", "2g", 0, 0, 0.275], ["Ge", "2h", 0.5, 0.5, 0.259], ["C", "1a", 0, 0, 0]], "relaxed_in": "r²SCAN", "starting_structure": "a calculated one from the Alexandria database"}, "values": {"filled_shells": {"Fe 3d": {"electrons_per_atom": 6.7, "centre_eV": -2.9, "lower_mark_eV": -5.3, "upper_mark_eV": -0.9}, "Ge 4s": {"electrons_per_atom": 1.5, "centre_eV": -9.88, "lower_mark_eV": -11.3, "upper_mark_eV": -4.5}, "Ge 4p": {"electrons_per_atom": 3.2, "centre_eV": -4.43, "lower_mark_eV": -7.1, "upper_mark_eV": -1.4}, "C 2p": {"electrons_per_atom": 3.6, "centre_eV": -5.39, "lower_mark_eV": -7.4, "upper_mark_eV": -1.8}}, "states_at_the_fermi_level_per_eV_per_atom": 0.46, "mean_states_per_eV_per_atom_in_ranges_from_the_fermi_level": {"−1.5 to 0 eV": 0.73, "−0.3 to 0 eV": 0.49, "0 to 0.3 eV": 0.53, "0 to 1.5 eV": 0.8}, "shares_at_the_fermi_level_percent": {"Fe 3d": 81, "Ge 4p": 9, "C 2p": 2, "Ge 4s": 2, "the rest": 6}, "states_at_the_fermi_level_per_eV_per_atom_of_its_element": {"Fe 3d": 0.56, "Ge 4s": 0.04, "Ge 4p": 0.18, "C 2p": 0.1}}, "ground_state": {"method": "r²SCAN", "program": "our DFT code", "energy_above_hull_meV_per_atom": 155, "magnetic_order": "ferrimagnetic", "kind_of_order_is_decided_in_this_method": false}, "notes_on_the_results": {"notes": ["Within 1.5 eV of the Fermi level the density of states, per eV and atom and averaged over about 0.1 eV, is highest (1.22) at the lower end of that range. Within 1.5 eV of the Fermi level it is lowest (0.46) at +0.05 eV.", "The remaining notes are on the crystal's structure and ground state.", "The magnetic order is undecided, since the lowest states are too close to rank with confidence."]}, "run_times": {"this_property": ["Our DFT code, r²SCAN single point with density of states (9 atoms, 405 k-points, 2,890-point k-mesh for the density of states, spin-polarised): 23 s on 16 vCPUs (AMD EPYC)."]}}